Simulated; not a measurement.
{"formula": "FeTe2", "space_group": "Pnnm", "property": "relaxed structure and ground state", "method": {"name": "LAK", "program": "VASP 6.6.1", "in_general": "The crystal is relaxed with density functional theory in VASP, a plane-wave PAW code, using LAK, a meta-GGA functional, with spin. DFT starts from a learned potential's guess (PET-MAD or PET-OMat) where that lies near the starting structure, and from the starting structure too where the guess goes far. A few collinear magnetic orders are tried wherever a moment survives, and the relaxation keeps the starting symmetry unless such an order lowers it. All this is at 0 K, for perfectly ordered crystals, without zero-point energy, spin–orbit coupling, a Hubbard U or long-range dispersion forces. VASP gives the energies, forces and stresses, and our own optimiser moves the atoms and the cell, with the stress corrected for the finite cutoff.", "caveats": ["The ground state's runs didn't search the filling of the open d or f shell, so a state of lower energy, perhaps with a gap, may have been missed."]}, "values": {"volume_Å3_per_atom": 27.79, "density_g_per_cm3": 6.2, "formation_energy_eV_per_atom": 0.008, "band_gap_eV": 0.0, "magnetic_order": "antiferromagnetic", "net_spin_moment_μB_per_formula_unit": 0.0, "largest_atomic_spin_moment_μB": 3.39}, "structure": {"cell": {"a": 5.721, "b": 6.845, "c": 4.257}, "sites": [["Fe", "2a", 0, 0, 0], ["Te", "4g", 0.1963, 0.3716, 0]], "relaxed_in": "LAK", "starting_structure": "a calculated one from the Materials Project", "before_relaxation": {"space_group": "Pnnm", "cell": {"a": 5.244, "b": 6.243, "c": 3.874}, "sites": [["Fe", "2a", 0, 0, 0], ["Te", "4g", 0.2243, 0.3628, 0]]}}, "notes_on_the_results": {"notes": ["Relaxed FeTe₂: space group Pnnm, 6 atoms in the primitive cell, 27.79 Å³ per atom, 6.20 g/cm³", "Neighbours: Fe has 6 Te (2 at 2.78 and 4 at 2.88 Å) [FeTe₆ octahedron, angles 85 to 95°]. Te has 3 Fe (1 at 2.78 and 2 at 2.88 Å) and 1 Te at 2.85 Å.", "Formation energy: 0.008 eV per atom, from ferromagnetic bcc Fe (space group Im-3m) and trigonal Te (space group P3_121).", "Magnetism: antiferromagnetic, with no net moment. Spins are parallel out to 4.26 Å, and opposed in all of the Fe–Fe pairs at 4.94 Å and in none at 5.72 Å. The spins form alternating (010) layers, 3.4 Å apart. The moments within atomic spheres, whose radii are about 0.4 of each atom's shortest bond and so grow with it, are Fe ±3.39, Te ±0.03 μB.", "This is the lowest state found from 15 collinear starts. On the structure relaxed from parallel spins, rougher runs with fewer k-points give the states these energies in meV per Fe, by the share of Fe–Fe pairs that are opposed: this order (none at 4.27 Å and all at 4.98 Å), −154; all at 4.27 Å, half at 4.98 Å and all at 5.71 Å, −111; all at 4.27 Å, half at 4.98 Å and none at 5.71 Å, −104; none at 4.27 Å and half at 4.98 Å, −93; parallel, 0. With each relaxed and with the full k-points, this state lies 159 meV per Fe below parallel spins. The list leaves out further states, from −88 up.", "Band gap (LAK): none, so it is a metal. Its electrons could fill whole bands, but these overlap the next by at least 0.78 eV. The density of states at the Fermi level, averaged over about 0.1 eV, is 0.12 per eV per atom."]}, "run_times": {"this_calculation": ["The learned potential PET-OMat, first guess at the structure, which DFT may not use (6 atoms): 9 s on 4 vCPUs (AMD EPYC).", "VASP, LAK single point, 17 runs (light settings): from 2.1 min (6 atoms, 144 k-points) to 2.5 h (12 atoms, 105 k-points, spin-polarised) on 4 vCPUs, summing to 4.7 h.", "VASP, LAK single point, 7 runs (spin-polarised): from 4.9 min (6 atoms, 280 k-points) to 93 min (12 atoms, 105 k-points, light settings) on 16 vCPUs, summing to 3.8 h.", "The learned potential PET-OMat, finite-difference Hessian to precondition DFT's relaxation, 5 runs (6 atoms): 8 to 11 s each on 4 vCPUs (Intel Xeon), summing to 49 s.", "VASP, LAK relaxation, 5 runs (6 atoms, spin-polarised): from 9.7 min (160 k-points, 5 steps) to 57 min (160 k-points, 11 steps) on 16 vCPUs, summing to 2.0 h.", "VASP, LAK single point with band energies (6 atoms, 280 k-points, bands at 216 k-points, spin-polarised): 13 min on 16 vCPUs (AMD EPYC).", "Together these used 115 vCPU-hours."]}}